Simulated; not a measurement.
{"formula": "RbGa3S5", "space_group": "P2_1/c", "property": "spin–orbit splittings at the band edges", "method": {"name": "r²SCAN with spin–orbit coupling", "program": "dft", "known_error": "In our tests on 11 semiconductors with no atom heavier than tellurium, r²SCAN's split-off energies were typically 5% under the measured ones (in Carrier and Wei, arXiv:cond-mat/0403409), while its gaps are usually too narrow, and its spin splittings have had only one test against measurement (Sakano et al., arXiv:1205.3005)."}, "notes": ["The bands, and so the gap, were made self-consistent with spin–orbit coupling, with no atom moved.", "The crystal has an inversion, which with time reversal keeps every level twofold, so no band's spins are split.", "The remaining notes are on the crystal's structure and ground state.", "The gap in r²SCAN+rVV10 is typically 20 to 30% too narrow, by our tests."], "values": {"r²SCAN_gap_without_the_coupling_eV": 3.17, "r²SCAN_gap_with_the_coupling_eV": 3.17, "valence_top_at": "Γ", "conduction_bottom_at": "Γ", "valence_spin_splitting_meV": 0, "valence_spin_splitting_coefficient_α_eV_Å": 0, "conduction_spin_splitting_meV": 0, "conduction_spin_splitting_coefficient_α_eV_Å": 0}, "structure": {"cell": {"a": 7.129, "b": 12.661, "c": 10.056, "beta": 101.97}, "sites": [["Rb", "4e", 0.1598, 0.1093, 0.4071], ["Ga", "4e", 0.2043, 0.0833, 0.8994], ["Ga", "4e", 0.2854, 0.666, 0.6243], ["Ga", "4e", 0.442, 0.6011, 0.2994], ["S", "4e", 0.057, 0.6405, 0.7461], ["S", "4e", 0.1868, 0.5999, 0.4079], ["S", "4e", 0.2814, 0.17, 0.0949], ["S", "4e", 0.3461, 0.6624, 0.0876], ["S", "4e", 0.4372, 0.0821, 0.7636]], "relaxed_in": "r²SCAN+rVV10", "starting_structure": "a calculated one from the Materials Project"}, "ground_state": {"method": "r²SCAN+rVV10", "program": "dft", "energy_above_hull_meV_per_atom": 0, "magnetic_order": "none"}, "notes_on_the_results": {"notes": ["Without the coupling, neither edge is a threefold level that lies clear of the other bands, so no split-off energy is given."]}, "run_times": {"this_property": ["r²SCAN single point (36 atoms, 12 k-points): 26 s on 4 vCPUs (AMD EPYC).", "r²SCAN single point (36 atoms, 48 k-points): 18 s on 16 vCPUs (AMD EPYC).", "r²SCAN single point with band energies, 2 runs (36 atoms, 12 k-points): 11 s (bands at 5 k-points) and 28 s (bands at 48 k-points) on 16 vCPUs (AMD EPYC).", "r²SCAN+SOC single point with band energies (36 atoms, 12 k-points, with a search for the band edges over many further k-points): 42 s on 16 vCPUs (AMD EPYC).", "Together these used 28 vCPU-minutes."]}}